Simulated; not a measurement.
{"formula": "Ba3AsP", "space_group": "Cmmm", "property": "effective masses", "method": {"name": "r²SCAN+rVV10 without spin–orbit coupling or phonons, as the bare bands' conductivity masses, averaged over each edge's carriers at 300 K", "program": "The DFT code and BoltzTraP2 26.3.1"}, "notes": ["A carrier's mass is the harmonic mean over directions.", "The distance to the next band is the least at one k-point, among the states within 0.1 eV of the edge."], "caution": "Some of these results are doubtful; see the notes after them.", "values": {"electron_mass_mₑ": 0.35, "electron_masses_by_direction_mₑ": {"along c": 0.19, "along b": 0.51, "along a": 0.73}, "electron_density_of_states_mass_mₑ": 0.37, "effective_density_of_conduction_states_at_300_K_per_cm3": 5.7e+18, "conduction_bottom_at": "Γ", "distance_to_the_next_conduction_band_eV": 0.2, "hole_mass_mₑ": 0.3, "hole_masses_by_direction_mₑ": {"along c": 0.13, "along b": 0.66, "along a": 1.3}, "hole_density_of_states_mass_mₑ": 0.44, "effective_density_of_valence_states_at_300_K_per_cm3": 7.4e+18, "valence_top_at": "Γ", "distance_to_the_next_valence_band_eV": 0.15}, "structure": {"cell": {"a": 10.661, "b": 15.816, "c": 4.54}, "sites": [["Ba", "4i", 0, 0.3544, 0], ["Ba", "8q", 0.1842, 0.1148, 0.5], ["As", "2a", 0, 0, 0], ["As", "2c", 0.5, 0, 0.5], ["P", "4e", 0.25, 0.25, 0]], "relaxed_in": "r²SCAN+rVV10", "starting_structure": "a calculated one from the Alexandria database"}, "ground_state": {"method": "r²SCAN+rVV10", "program": "dft", "energy_above_hull_meV_per_atom": 113, "magnetic_order": "none"}, "notes_on_the_results": {"notes": ["The gap of these bands, 0.34 eV, is well under HSE06's with spin–orbit coupling, 0.62, so a light band's mass is probably too light.", "The remaining notes are on the crystal's structure and ground state.", "In r²SCAN+rVV10, a gap as narrow as this crystal's is often half the real one, or less."], "on_the_method": {"known_error": "These bands' gap is far from HSE06's, which our tests don't cover, and a light band's mass can then be off by a factor of two or more."}}, "run_times": {"this_property": ["r²SCAN+rVV10 single point with band energies, 6 runs (10 atoms, 72 k-points): from 7 s (bands at 33 k-points) to 14 s (bands at 320 k-points) on 16 vCPUs (AMD EPYC), summing to 65 s.", "BoltzTraP2, band interpolation and Boltzmann transport (10 atoms, 5 bands, 496 irreducible k-points): 15 s on 4 vCPUs (Intel Xeon).", "Together these used 18 vCPU-minutes."]}}